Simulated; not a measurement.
{"formula": "Rb3Nb2AsSe11", "space_group": "Cc", "property": "a calculation that gave no result", "of": "a U for most anions' p and metals' d shells, and the gap", "method": {"name": "ACBN0, starting from the crystal as relaxed in r²SCAN+rVV10", "program": "Octopus 16.4", "in_general": "ACBN0 gives most anions' p shells and most metals' filled or filling d shells a U, from their Hartree–Fock energy, self-consistently in PBEsol without spin–orbit coupling. Its orbitals aren't orthogonalised, which can change gaps by 1 eV. A magnet starts from its ground state's order, and its orbitals' states aren't searched. On 67 crystals, four magnetic, our tests missed measured gaps by 0.5 eV on average, and by up to 2.4. Our own scripts read the gaps from them."}, "notes": ["Its times may leave out other runs that it had begun."], "structure": {"cell": {"a": 15.099, "b": 13.216, "c": 10.045, "beta": 99.97}, "sites": [["Rb", "4a", 0, 0.0676, 0], ["Rb", "4a", 0.1114, 0.4211, 0.7562], ["Rb", "4a", 0.2482, 0.0783, 0.6703], ["Nb", "4a", 0.1993, 0.2283, 0.2735], ["Nb", "4a", 0.3822, 0.2957, 0.0871], ["As", "4a", 0.4641, 0.1577, 0.8219], ["Se", "4a", 0.0334, 0.168, 0.6738], ["Se", "4a", 0.0882, 0.3101, 0.0775], ["Se", "4a", 0.1176, 0.343, 0.4311], ["Se", "4a", 0.1298, 0.0792, 0.3315], ["Se", "4a", 0.2028, 0.2056, 0.0145], ["Se", "4a", 0.296, 0.4635, 0.0263], ["Se", "4a", 0.3052, 0.4059, 0.2493], ["Se", "4a", 0.3307, 0.2514, 0.4792], ["Se", "4a", 0.3679, 0.1613, 0.2927], ["Se", "4a", 0.3948, 0.3198, 0.8294], ["Se", "4a", 0.3943, 0.1, 0.0102]], "relaxed_in": "r²SCAN+rVV10", "starting_structure": "a measured one from the Crystallography Open Database"}, "notes_on_the_results": {"notes": ["The calculation was stopped at our limit on time or memory, which doesn't show that ACBN0 fails here."]}, "run_times": {"this_calculation": ["Octopus, PBEsol ACBN0 self-consistent DFT+U ground state, unfinished (34 atoms, 2×2×2 k-mesh, 60×60×60 real-space grid): 13 min on 60 vCPUs (Intel Xeon)."]}}